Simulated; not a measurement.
{"property": "adsorption energy", "adsorbate": "CF4", "adsorbate_name": "carbon tetrafluoride", "adsorbate_formula": "CF4", "surface": "bare monoclinic HfO₂(001)", "series": ["Adsorption of the fluoromethanes on bare monoclinic HfO₂(001), changing the number of F", "Adsorption of the fluorocarbons on bare monoclinic HfO₂(001), changing the carbon frame", "Adsorption of compounds of C on bare monoclinic HfO₂(001), changing the ligands", "Adsorption of CF4 on monoclinic HfO₂(001), changing how the surface is ended"], "definition": "The energy of the slab with one adsorbate, less those of the relaxed clean slab and the free adsorbate, so that a negative one means binding. It has no zero-point, thermal or spin–orbit term.", "method": "Plane-wave PAW DFT, with a dipole correction and Gaussian smearing of 0.01 eV, extrapolated to none. r²SCAN+rVV10 relaxed the slabs at a cutoff of 570 eV with the Γ point. rev-vdW-DF2, RPBE-D3, HSE06-D3 and ωB97M-V are self-consistent single points on those structures, at 510 eV (570 for ωB97M-V). D3 is the dftd3 library's, with zero damping for RPBE and Becke–Johnson damping for HSE06. The free adsorbate is in a box, at Γ. The DFT code's cutoffs are the middle of a smooth edge, and its single points have its search for lower electronic states. The slab's runs have no spin, and that with the adsorbate was tested for a magnetic state.", "slab": "The slab was cut from the bulk crystal, with 4 trilayers, of which the lowest is held. Its back is bare and relaxed. Its cell has 64 O and 32 Hf, and one adsorbate on one side, which is 0.95 per nm².", "search": "The learned potential PET-MAD with D3 and another learned potential proposed poses from 208 starts and 48 further moves. DFT took a few steps in 10 trials, and went on to relax 4. The search was for the whole molecule, and didn't look for its reactions, whose products may lie much lower. Starts were put in contact, so a barrier may lie between the gas and a structure here.", "known_errors": "Against 25 measured energies of small molecules on bare MgO, TiO₂ and ZnO, r²SCAN+rVV10 passed our check. It missed them by 0.12 eV on average (20% of their mean), always binding too strongly, and changes between like cases by 0.08 eV (23%). The other methods' errors in the energies were 9% in rev-vdW-DF2, 17% in RPBE-D3, 24% in HSE06-D3 and 19% in ωB97M-V. None of those adsorbates had F, so this case counts as unchecked. In 76 adsorptions of molecules on silicon and, less often, its oxide and nitride, mostly weak ones, the mean differences from our values corrected to CCSD(T) were 8% (0.05 eV) for r²SCAN+rVV10, 10% for rev-vdW-DF2, 12% for ωB97M-V, 15% for RPBE-D3 and 17% for HSE06-D3. In 70 random cases, two searches that were at least as thorough as this one differed by over 0.05 eV in five (by up to 1.2 eV, or about 50%), and in a sixth only one of them found a minimum with the molecule whole. So a lower structure is missed in a few per cent or more. In 25 cases, 1.3 to 2 times the area moved the energy by 0.02 eV on average (1%), and 0.19 at most. In 27 cases on nine crystalline faces, a slab half as thick again moved it by 0.01 eV on average (1%) and 0.08 at most, but on rutile TiO₂(110) the thickness moved it by up to 0.3 eV (12%).", "notes": ["The energies here count from a higher, metastable form."], "adsorption_energy_eV": {"r²SCAN+rVV10": -0.4, "rev-vdW-DF2": -0.21, "RPBE-D3": -0.05, "HSE06-D3": -0.25, "ωB97M-V": -0.38}, "agreement": "The 5 functionals agree on the sign. They span 0.35 eV, or 88% of r²SCAN+rVV10's value.", "in_r²SCAN+rVV10": {"geometry": {"about": "A bond here is a distance within 0.4 Å of the sum of two covalent radii, or 0.3 Å with H.", "binding": "1 of its F is bonded to 1 Hf of the surface.", "bonds_to_the_surface": {"adsorbate F (which had bonds to 1 C) to surface Hf (which had bonds to 5 O)": {"ang": [2.52], "bond_index_ICOBI": [0.13]}}, "height_of_its_lowest_F_over_the_outermost_O_ang": 1.24, "its_most_changed_bonds_free_and_adsorbed_ang": {"C–F": [[1.324, 1.375], [1.324, 1.306], [1.324, 1.311], [1.324, 1.313]]}, "largest_move_in_the_slab_but_for_H_ang": {"O": 0.08}, "shortest_distance_to_its_periodic_images_ang": 8.32}, "parts_of_the_energy_eV": {"straining_the_slab": 0.03, "straining_the_adsorbate": 0.06, "joining_the_two_in_those_shapes": -0.49}, "rVV10's_term_within_the_whole_eV": -0.22, "bader_charges_e": {"net_on_the_adsorbate's_atoms": -0.02, "at_its_closest_bonds_before_and_after": {"adsorbate F (which had bonds to 1 C)": [-0.67, -0.69], "surface Hf (which had bonds to 5 O)": [2.65, 2.67]}}, "dipole_of_the_free_adsorbate_debye": 0.0, "shift_of_the_vacuum_level_on_adsorption_eV": -0.4, "vibrations": {"about": "Harmonic and unscaled. The slab is fixed. Modes against the surface are rough, and those under 100 cm⁻¹ aren't listed.", "free_per_cm": [1242, 1238, 1238, 901, 623, 623, 623, 429, 429], "adsorbed_per_cm": [1289, 1276, 1103, 880, 621, 620, 605, 439, 420, 117, 110], "change_of_zero_point_energy_on_adsorption_eV": 0.02}, "other_relaxed_structures": [{"binding": "Its F is near enough to the surface's Hf for a long or partial bond.", "closest_bonds": ["adsorbate F (which had bonds to 1 C) to surface Hf (which had bonds to 5 O), 2.79 Å"], "energy_from_the_same_zero_eV": -0.31}], "structure": {"about": "In Å, from the slab's nearest atom, with z along the outward normal.", "cell_ang": [[10.179, 0.0, 0.0], [0.0, 10.368, 0.0], [0.0, 0.0, 27.0]], "adsorbate": ["C -0.21 -1.68 3.14", "F -0.85 -1.31 1.98", "F 0.54 -2.73 2.90", "F 0.52 -0.66 3.52", "F -1.13 -1.96 4.02"], "nearest_atoms_of_the_slab": ["Hf 0.00 0.00 0.00", "O 1.59 -1.24 0.58", "O -1.22 1.32 0.87", "O -1.25 -3.97 0.87", "Hf -2.38 -2.64 -0.22", "O -3.58 -1.28 0.61", "O -0.80 -1.54 -1.11", "Hf 2.73 -2.64 -0.25", "Hf 0.01 -5.20 -0.03", "O 1.26 -3.89 -0.78"]}}, "orbital_levels_from_the_vacuum_eV": {"about": "A thin slab's edges differ from a thick crystal's, and may be those of either face. An empty level within 1.2 eV of the vacuum is left out.", "r²SCAN+rVV10": {"clean_slab_over_the_whole_zone": {"highest_filled": -7.39, "lowest_empty": -3.16}, "free_adsorbate": {"highest_filled": -10.92}, "with_the_adsorbate_on_the_mesh": {"highest_filled": -7.0, "lowest_empty": -2.74, "shares_of_those_on_the_adsorbate": [0.0, 0.0]}}, "HSE06": {"clean_slab_over_the_whole_zone": {"highest_filled": -8.09, "lowest_empty": -2.76}, "free_adsorbate": {"highest_filled": -12.25}, "with_the_adsorbate_on_the_mesh": {"highest_filled": -7.71, "lowest_empty": -2.36, "shares_of_those_on_the_adsorbate": [0.0, 0.0]}}}, "runs_below": "They are those on the slab with its adsorbate, and any that ran out of memory. The references' had like inputs, and are left out with their warnings. The first steps were stopped after six on purpose, which the DFT code can call a failure.", "run_times": ["relaxations with a learned potential, and not DFT (101 atoms): 20 s on one shared H100.", "search for poses with the learned potential PET-MAD-S 1.6.0 and D3 (101 atoms): 1,346 s on 16 vCPUs (AMD EPYC).", "r²SCAN+rVV10 first steps from several poses in the DFT code, 3 runs (101 atoms): 382 to 812 s each on 8 vCPUs (Intel Xeon).", "r²SCAN+rVV10 relaxation, 2 runs (101 atoms): 34 to 128 s each on 8 vCPUs (AMD EPYC, Intel Xeon).", "r²SCAN+rVV10 forces at displaced structures, for vibrations, in the DFT code (101 atoms): 1,437 s on 8 vCPUs (Intel Xeon).", "r²SCAN+rVV10 single point, 3 runs (101 atoms): 231 to 356 s each on 8 vCPUs (AMD EPYC, Intel Xeon).", "rev-vdW-DF2 and RPBE single points (101 atoms): 39 s on 8 vCPUs (AMD EPYC).", "HSE06 single point (101 atoms): 1,230 s on 8 vCPUs (Intel Xeon).", "ωB97M-V single point (101 atoms): 3,397 s on 8 vCPUs (Intel Xeon)."]}